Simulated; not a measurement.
{"formula": "PbPdCl4", "space_group": "I-4m2", "property": "orbital make-up of the electronic states", "method": {"name": "r²SCAN+rVV10, with Löwdin's projections of the states", "program": "our DFT code", "known_error": "In our tests on 61 crystals, our DFT code and VASP agreed within 0.05 eV on a centre and 1 point on a share nine times in ten, but another choice of orbitals often changes a share by 10 to 60% of itself, and typically moves a centre by 0.1 eV, or by 0.3 for an early metal's d and 0.7 for a metal's p."}, "notes": ["Our DFT code projects the states on free atoms' orbitals, made orthogonal by Löwdin's method, and our own script averages over energy, so counts and shares are approximate.", "A shell's centre is the mean energy of the middle 80% of its filled states, over all its element's atoms, and its marks are the means around their 10% and 90% points. Its count includes its share of the bonds, so a formally empty shell has one too.", "Energies are from the valence-band top, and states are counted down to −12 eV, or −17 for Pb 6s, Pb 6p and Cl 3p. A shell may have gaps between its marks, so its centre is a mean and needn't be a level. Weight in a distant band can pull a mark far out, and the centre too.", "The shares of the highest filled and the lowest empty state are means over any states that are degenerate with them. Those within 0.3 eV can differ, since a flatter band nearby can outweigh that state.", "The rest of the states lies in shells that aren't named, such as most elements' outer s, or in no orbital, as between the atoms. Most metals' empty p shells aren't projected on, so their neighbours' counts and shares take in part of that weight.", "These states are calculated without spin–orbit coupling, which would split Pb 6p.", "The remaining notes are on the crystal's structure and ground state.", "In our tests on compounds of Rh, Ir, Pd, Pt or Au with oxygen or a halogen, the gap in r²SCAN+rVV10 was typically 30 to 50% narrower than HSE06's, which may itself be too wide."], "structure": {"cell": {"a": 6.789, "c": 7.168}, "sites": [["Pb", "2a", 0, 0, 0], ["Pd", "2c", 0, 0.5, 0.25], ["Cl", "8h", 0.2401, 0.7401, 0.25]], "relaxed_in": "r²SCAN+rVV10", "starting_structure": "a calculated one from the Alexandria database"}, "values": {"filled_shells": {"Pb 6s": {"electrons_per_atom": 2.0, "centre_eV": -6.56, "lower_mark_eV": -8.0, "upper_mark_eV": -1.7}, "Pb 6p": {"electrons_per_atom": 1.2, "centre_eV": null, "lower_mark_eV": null, "upper_mark_eV": -1.3}, "Pd 4d": {"electrons_per_atom": 8.8, "centre_eV": -1.72, "lower_mark_eV": -4.5, "upper_mark_eV": -0.3}, "Cl 3p": {"electrons_per_atom": 5.4, "centre_eV": -2.57, "lower_mark_eV": -4.5, "upper_mark_eV": -0.7}}, "shares_within_0.3_eV_of_the_valence_band_top_percent": {"Cl 3p": 51, "Pd 4d": 46, "Pb 6s": 2, "Pb 6p": 1, "the rest": 1}, "shares_within_0.3_eV_of_the_conduction_band_bottom_percent": {"Pd 4d": 47, "Cl 3p": 44, "Pb 6p": 2, "the rest": 7}, "shares_of_the_highest_filled_state_percent": {"Cl 3p": 57, "Pd 4d": 24, "Pb 6s": 18, "the rest": 1}, "shares_of_the_lowest_empty_state_percent": {"Pd 4d": 48, "Cl 3p": 42, "Pb 6p": 2, "the rest": 8}}, "ground_state": {"method": "r²SCAN+rVV10", "program": "our DFT code", "energy_above_hull_meV_per_atom": 69, "magnetic_order": "none"}, "notes_on_the_results": {"notes": ["Part of Pb 6p lies far down, among the s bands, which pull its lower mark down to −15.0 eV, and can pull its centre too, which comes out at −5.07 eV, so neither is given as a value."]}, "run_times": {"this_property": ["Our DFT code, r²SCAN+rVV10 single point with density of states (6 atoms, 5×5×5 k-mesh, 12×12×12 k-mesh for the density of states): 13 s on 16 vCPUs (Intel Xeon)."]}}